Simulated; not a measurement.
{"material": "Lu₃Si₅ on ZnSe(001)", "family": "semiconductors under one contact", "design": {"semiconductor": "ZnSe", "face": "(001)", "contact": "Lu3Si5"}, "name": "Lu₃Si₅ on ZnSe(001)", "semiconductor": "ZnSe", "semiconductor_face": "(001)", "contact": "Lu3Si5", "contact_structure": "AlB₂ type with ordered vacancies", "contact_space_group": "P-62m", "spin": "none, so any magnetic order is left out", "terminating_element": null, "segregated_element": null, "method": "Periodic cells of alternating semiconductor and contact, each with two interfaces and its own orientation of the contact, which takes the strain. The learned potential PET-MAD chose each cell's endings and arrangement. Our DFT code then relaxed all but the semiconductor's middle in r²SCAN (PAW, 480 eV). A barrier joins r²SCAN's Fermi level to the bulk's HSE06 band edges through the electrostatic potential in that middle, with spin–orbit coupling in the valence edge. It and the interface energy are means of the cell's two interfaces. The interface energy is against the bulk semiconductor and the strained contact, whose strain energy is the learned potential's, at the chemical potentials given, which are in the middle of any range that is left free, and against the pure element for any added atoms. That with no reservoir has each cell at the potentials that favour it least, of those that the two crystals allow. A relaxation has settled once its forces are under 0.12 eV/Å and the next step promises under 0.03 eV, or once they are under 0.35 eV/Å and two steps have gained under 0.03 eV.", "check_against_measurements": {"summary": "The calculated electron barriers were compared with 84 published values, for cleanly laid metals and a few silicides on 16 semiconductors, and their difference between two semiconductors under one contact was 0.42 eV off (root mean square), or 0.38 eV without two partly finished cases. Diamond, SiC, GaN and ZnO were then set aside, as their barriers had been 0.6 to 1.2 eV off in separate checks of changing the contact, and on the other eleven it was 0.30 eV off, against 0.58 eV for predicting none, with barriers that were 0.16 eV too low on average, and nearly 0.4 eV on ZnS, ZnTe and CdTe. The difference between two contacts on one III–V crystal was worse than predicting none, and so was that between two nitrides or other such compounds on Si or Ge. On Ge, counting a later comparison, six of the seven contacts that were calculated under 0.35 eV measure 0.49 to 0.60. The ordered alloys, InAs, GaSb, AlSb, AlP, BP, BAs, BeTe, CdSe, the polar faces of CdS, compound contacts on any of these but Si and Ge, hole barriers, interface energies and the effect of changing the face are unchecked.", "properties": {"electron barrier": {"bar": "missed, with an error in a change of 0.42 eV, against a bar of 0.40 and 1.50 for predicting no change, once two partly finished cases are counted", "least_change_taken_as_resolved": "0.45 eV"}}, "failed": {"a barrier's change between two contacts on one III–V crystal": "an error in a change of 0.22 eV, against a bar of 0.40 and 0.17 for predicting no change", "a barrier's change between two nitrides or other such compounds on Si or Ge": "an error in a change of 0.36 eV, against a bar of 0.40 and 0.26 for predicting no change"}}, "known_limit": "Where our DFT code holds a lanthanide's 4f shell in the core, it uses pslibrary's PAW files with an added f projector. That projector was set by agreement with VASP, so a repeat in VASP isn't wholly independent.", "notes": ["the 4f electrons of Lu are held in the core, as for a trivalent atom", "every interface is clean and at 0 K; the search lets the outer 3 to 4 Å of each crystal mix, which for a reactive metal can take up most or all of the contact, as that may be only 11 Å thick", "the search is short and can miss the lowest arrangement, and the barriers have no image lowering or band bending", "the k-mesh is shifted to leave out the zone's centre, so states at a band's very edge aren't sampled; a negative barrier means that the Fermi level lies in the band, and its size is rough", "VASP supplied the band edges' small steps from the k-mesh to the true extrema, and the spin–orbit shift"], "caution": "Some of these results are doubtful; see the notes after them.", "electron_barrier_eV": 0.96, "hole_barrier_eV": 1.33, "hse06_band_gap_eV": 2.29, "interface_energy_J_per_m2": -0.31, "interface_energy_with_no_reservoir_J_per_m2": 0.69, "values_are": "means over the cells", "cells_without_a_result": 0, "barrier_standard_error_eV": 0.41, "barrier_standard_error_is": "from the difference between a cell's two interfaces", "chemical_potentials_against_the_elements_eV": {"Zn": -0.85, "Se": -0.85, "Lu": -0.87, "Si": -0.52}, "cells": [{"contact_face": "(10-10)", "contact_strains_percent": [-1.3, -6.8], "area_angstrom2": 96.3, "formula": "Lu37Se55Si50Zn48", "electron_barrier_eV": 0.96, "hole_barrier_eV": 1.33, "interface_energy_J_per_m2": -0.31, "rough_electron_barriers_at_the_semiconductors_upper_and_lower_faces_from_the_field_in_its_middle_eV": [0.55, 1.37], "k_mesh": [4, 2, 1], "largest_force_eV_per_angstrom": 0.087, "relaxation_settled": true, "thickest_mixed_layer_angstrom": 2.6, "contact_atoms": 87, "contact_atoms_over_3.6_angstrom_from_the_semiconductors": 64, "structure_from_the_learned_potential": {"lattice_angstrom": [[8.015, 0.0, 0.0], [0.0, 12.022, 0.0], [0.047, 3.898, 41.609]], "species": ["Si", "Si", "Si", "Si", "Lu", "Lu", "Si", "Lu", "Si", "Si", "Si", "Lu", "Lu", "Lu", "Lu", "Lu", "Zn", "Se", "Se", "Se", "Si", "Se", "Se", "Se", "Se", "Zn", "Zn", "Zn", "Zn", "Zn", "Se", "Se", "Se", "Se", "Se", "Se", "Zn", "Zn", "Zn", "Zn", "Zn", "Zn", "Se", "Se", "Se", "Se", "Se", "Se", "Zn", "Zn", "Zn", "Zn", "Zn", "Zn", "Se", "Se", "Se", "Se", "Se", "Se", "Zn", "Zn", "Zn", "Zn", "Zn", "Zn", "Se", "Se", "Se", "Se", "Se", "Se", "Zn", "Zn", "Zn", "Zn", "Zn", "Zn", "Se", "Se", "Se", "Se", "Se", "Se", "Zn", "Zn", "Zn", "Zn", "Zn", "Zn", "Se", "Se", "Se", "Se", "Se", "Se", "Zn", "Zn", "Zn", "Zn", "Zn", "Zn", "Se", "Se", "Se", "Se", "Se", "Se", "Zn", "Zn", "Zn", "Zn", "Zn", "Lu", "Se", "Se", "Se", "Se", "Se", "Se", "Lu", "Zn", "Lu", "Lu", "Lu", "Si", "Si", "Si", "Si", "Si", "Si", "Si", "Si", "Si", "Lu", "Lu", "Lu", "Lu", "Lu", "Lu", "Lu", "Lu", "Si", "Si", "Si", "Si", "Si", "Si", "Si", "Si", "Lu", "Lu", "Lu", "Lu", "Si", "Si", "Si", "Si", "Si", "Si", "Si", "Si", "Si", "Si", "Si", "Si", "Lu", "Lu", "Lu", "Lu", "Lu", "Lu", "Lu", "Lu", "Si", "Si", "Si", "Si", "Si", "Si", "Si", "Si", "Lu", "Lu", "Lu", "Lu", "Si", "Si", "Si", "Si"], "cartesian_positions_angstrom": [[4.081, 4.927, -15.542], [4.055, 10.811, -15.459], [8.061, 10.868, -15.349], [0.117, 4.81, -15.1], [2.095, 0.656, -15.15], [6.1, 6.693, -15.052], [4.053, 2.664, -15.027], [5.999, 0.652, -15.069], [8.035, 2.536, -15.035], [0.08, 8.605, -14.998], [4.07, 8.594, -14.913], [2.076, 6.684, -14.798], [2.076, 9.896, -13.25], [5.98, 3.87, -13.23], [6.079, 9.73, -13.17], [2.071, 3.443, -13.098], [7.996, 1.224, -12.818], [2.247, 0.614, -12.411], [6.559, 6.64, -12.259], [5.837, 0.392, -12.351], [0.882, 7.132, -11.958], [3.912, 4.586, -11.539], [7.88, 3.268, -11.346], [4.014, 9.338, -11.272], [0.197, 9.426, -11.239], [1.637, 6.044, -9.906], [5.611, 5.866, -10.04], [6.491, 2.041, -9.731], [5.908, 9.892, -9.77], [2.189, 10.01, -9.59], [2.06, 0.151, -8.667], [1.91, 4.026, -8.596], [6.11, 11.989, -8.555], [5.99, 7.84, -8.493], [5.942, 4.028, -8.442], [2.052, 7.962, -8.352], [3.949, 0.046, -7.16], [3.817, 4.034, -7.132], [8.07, 4.042, -7.092], [0.192, 11.994, -7.13], [0.01, 7.973, -7.034], [4.04, 7.996, -6.971], [4.002, 2.021, -5.695], [4.01, 5.982, -5.627], [4.027, 10.066, -5.684], [-0.002, 1.99, -5.697], [-0.012, 5.996, -5.623], [-0.004, 10.014, -5.681], [6.011, 10.018, -4.25], [6.011, 2.004, -4.25], [6.011, 6.011, -4.25], [2.004, 10.018, -4.25], [2.004, 2.004, -4.25], [2.004, 6.011, -4.25], [6.011, 12.022, -2.834], [6.011, 4.007, -2.834], [6.011, 8.014, -2.834], [2.004, 12.022, -2.834], [2.004, 4.007, -2.834], [2.004, 8.014, -2.834], [0.0, 8.014, -1.417], [0.0, 0.0, -1.417], [0.0, 4.007, -1.417], [4.007, 8.014, -1.417], [4.007, 0.0, -1.417], [4.007, 4.007, -1.417], [0.0, 10.018, 0.0], [0.0, 2.004, 0.0], [0.0, 6.011, 0.0], [4.007, 10.018, 0.0], [4.007, 2.004, 0.0], [4.007, 6.011, 0.0], [2.004, 6.011, 1.417], [2.004, 10.018, 1.417], [2.004, 2.004, 1.417], [6.011, 6.011, 1.417], [6.011, 10.018, 1.417], [6.011, 2.004, 1.417], [2.004, 8.014, 2.834], [2.004, 12.022, 2.834], [2.004, 4.007, 2.834], [6.011, 8.014, 2.834], [6.011, 12.022, 2.834], [6.011, 4.007, 2.834], [4.007, 4.007, 4.25], [4.007, 8.014, 4.25], [4.007, 0.0, 4.25], [0.0, 4.007, 4.25], [0.0, 8.014, 4.25], [0.0, 0.0, 4.25], [3.962, 5.997, 5.648], [4.024, 10.025, 5.668], [4.074, 2.005, 5.717], [-0.029, 6.0, 5.672], [-0.019, 10.027, 5.662], [0.002, 2.013, 5.706], [2.002, 10.03, 7.017], [5.954, 5.937, 7.036], [2.037, 2.104, 7.062], [1.978, 6.003, 7.066], [6.013, 10.036, 7.092], [6.062, 1.97, 7.205], [5.873, 7.964, 8.387], [2.045, 0.042, 8.423], [1.881, 8.032, 8.441], [2.086, 4.068, 8.577], [6.055, 4.033, 8.601], [6.153, 11.942, 8.663], [7.866, 7.781, 9.781], [4.025, 0.045, 9.841], [3.892, 8.078, 9.827], [0.083, 4.139, 9.965], [4.071, 4.118, 10.044], [0.342, 11.545, 10.523], [3.017, 10.051, 11.259], [0.091, 2.095, 11.346], [4.084, 1.968, 11.39], [6.984, 9.433, 11.371], [4.105, 6.261, 11.456], [0.171, 6.076, 11.51], [6.178, 7.419, 13.07], [4.517, 10.698, 13.113], [2.136, 7.584, 13.048], [6.161, 1.453, 13.267], [2.04, 1.497, 13.286], [0.058, 11.209, 13.409], [0.103, 8.837, 14.704], [4.158, 8.81, 14.77], [0.098, 2.877, 14.813], [4.112, 2.771, 14.85], [4.094, 0.457, 15.042], [4.114, 6.496, 14.962], [0.117, 6.483, 15.006], [0.118, 0.622, 15.242], [2.128, 4.657, 15.364], [2.07, 10.674, 15.407], [6.103, 4.655, 15.393], [6.152, 10.707, 15.466], [6.129, 7.651, 16.856], [6.093, 1.628, 16.987], [2.103, 7.645, 16.863], [2.135, 1.63, 17.009], [0.115, 9.56, 17.055], [0.111, 3.557, 17.087], [4.111, 9.556, 17.064], [4.111, 3.564, 17.085], [0.116, 11.837, 17.539], [0.111, 5.84, 17.396], [4.114, 11.829, 17.489], [4.118, 5.856, 17.388], [6.108, 10.428, 18.98], [6.107, 4.463, 18.958], [2.122, 10.426, 18.975], [2.121, 4.467, 18.959], [0.112, 8.048, 18.929], [0.108, 2.079, 18.97], [4.12, 8.054, 18.935], [4.118, 2.098, 18.993], [0.111, 11.834, 20.412], [0.106, 5.833, 20.391], [4.116, 11.827, 20.441], [4.117, 5.821, 20.435], [0.107, 9.556, 20.85], [0.106, 3.558, 20.862], [4.118, 9.53, 20.898], [4.112, 3.529, 20.928], [6.133, 1.621, 20.973], [6.132, 7.635, 20.958], [2.097, 1.626, 20.975], [2.099, 7.633, 20.957], [6.098, 10.647, 22.647], [6.094, 4.629, 22.618], [2.141, 10.646, 22.614], [2.128, 4.635, 22.627], [0.111, 0.517, 22.76], [0.106, 6.548, 22.736], [4.115, 0.632, 22.77], [4.114, 6.647, 22.728], [0.109, 2.81, 23.173], [0.116, 8.836, 23.146], [4.109, 2.915, 23.503], [4.115, 8.905, 23.404], [6.145, 1.403, 24.682], [6.168, 7.458, 24.675], [2.081, 1.388, 24.681], [2.063, 7.469, 24.69], [0.165, 11.014, 24.678], [0.084, 5.023, 24.615], [4.089, 11.18, 24.679], [4.119, 5.241, 24.606]]}, "structure_relaxed_in_r2scan": {"lattice_angstrom": [[8.015, 0.0, 0.0], [0.0, 12.022, 0.0], [0.059, 3.801, 41.683]], "species": ["Si", "Si", "Si", "Si", "Lu", "Lu", "Si", "Lu", "Si", "Si", "Si", "Lu", "Lu", "Lu", "Lu", "Lu", "Zn", "Se", "Se", "Se", "Si", "Se", "Se", "Se", "Se", "Zn", "Zn", "Zn", "Zn", "Zn", "Se", "Se", "Se", "Se", "Se", "Se", "Zn", "Zn", "Zn", "Zn", "Zn", "Zn", "Se", "Se", "Se", "Se", "Se", "Se", "Zn", "Zn", "Zn", "Zn", "Zn", "Zn", "Se", "Se", "Se", "Se", "Se", "Se", "Zn", "Zn", "Zn", "Zn", "Zn", "Zn", "Se", "Se", "Se", "Se", "Se", "Se", "Zn", "Zn", "Zn", "Zn", "Zn", "Zn", "Se", "Se", "Se", "Se", "Se", "Se", "Zn", "Zn", "Zn", "Zn", "Zn", "Zn", "Se", "Se", "Se", "Se", "Se", "Se", "Zn", "Zn", "Zn", "Zn", "Zn", "Zn", "Se", "Se", "Se", "Se", "Se", "Se", "Zn", "Zn", "Zn", "Zn", "Zn", "Lu", "Se", "Se", "Se", "Se", "Se", "Se", "Lu", "Zn", "Lu", "Lu", "Lu", "Si", "Si", "Si", "Si", "Si", "Si", "Si", "Si", "Si", "Lu", "Lu", "Lu", "Lu", "Lu", "Lu", "Lu", "Lu", "Si", "Si", "Si", "Si", "Si", "Si", "Si", "Si", "Lu", "Lu", "Lu", "Lu", "Si", "Si", "Si", "Si", "Si", "Si", "Si", "Si", "Si", "Si", "Si", "Si", "Lu", "Lu", "Lu", "Lu", "Lu", "Lu", "Lu", "Lu", "Si", "Si", "Si", "Si", "Si", "Si", "Si", "Si", "Lu", "Lu", "Lu", "Lu", "Si", "Si", "Si", "Si"], "cartesian_positions_angstrom": [[4.02, 4.898, -15.092], [4.073, 10.834, -15.174], [8.055, 10.909, -15.212], [0.099, 4.859, -15.064], [2.114, 0.683, -15.215], [6.049, 6.713, -15.138], [4.068, 2.615, -14.951], [6.006, 0.695, -15.129], [8.056, 2.569, -15.044], [0.029, 8.619, -15.012], [4.048, 8.576, -14.857], [2.02, 6.752, -14.911], [2.028, 9.933, -13.212], [6.054, 3.862, -13.167], [6.098, 9.774, -13.147], [2.068, 3.431, -13.06], [8.024, 1.192, -12.862], [2.265, 0.62, -12.435], [6.513, 6.677, -12.296], [5.85, 0.458, -12.344], [0.85, 7.105, -11.978], [3.982, 4.346, -11.441], [7.948, 3.295, -11.316], [4.014, 9.397, -11.29], [0.18, 9.416, -11.214], [1.592, 6.019, -9.916], [5.639, 5.822, -10.075], [6.399, 2.02, -9.84], [5.9, 9.887, -9.746], [2.187, 10.019, -9.599], [2.051, 0.152, -8.657], [1.922, 4.026, -8.572], [6.09, 11.995, -8.554], [5.99, 7.818, -8.501], [5.963, 4.0, -8.44], [2.057, 7.953, -8.373], [3.94, 0.043, -7.155], [3.84, 4.036, -7.132], [8.07, 4.027, -7.087], [0.174, 11.998, -7.134], [0.01, 7.973, -7.046], [4.046, 7.987, -6.978], [4.003, 2.019, -5.686], [4.011, 5.981, -5.618], [4.026, 10.059, -5.68], [0.0, 1.984, -5.683], [-0.01, 5.997, -5.621], [-0.004, 10.012, -5.681], [6.011, 10.018, -4.25], [6.011, 2.004, -4.25], [6.011, 6.011, -4.25], [2.004, 10.018, -4.25], [2.004, 2.004, -4.25], [2.004, 6.011, -4.25], [6.011, 12.022, -2.834], [6.011, 4.007, -2.834], [6.011, 8.014, -2.834], [2.004, 12.022, -2.834], [2.004, 4.007, -2.834], [2.004, 8.014, -2.834], [0.0, 8.014, -1.417], [0.0, 0.0, -1.417], [0.0, 4.007, -1.417], [4.007, 8.014, -1.417], [4.007, 0.0, -1.417], [4.007, 4.007, -1.417], [0.0, 10.018, 0.0], [0.0, 2.004, 0.0], [0.0, 6.011, 0.0], [4.007, 10.018, 0.0], [4.007, 2.004, 0.0], [4.007, 6.011, 0.0], [2.004, 6.011, 1.417], [2.004, 10.018, 1.417], [2.004, 2.004, 1.417], [6.011, 6.011, 1.417], [6.011, 10.018, 1.417], [6.011, 2.004, 1.417], [2.004, 8.014, 2.834], [2.004, 12.022, 2.834], [2.004, 4.007, 2.834], [6.011, 8.014, 2.834], [6.011, 12.022, 2.834], [6.011, 4.007, 2.834], [4.007, 4.007, 4.25], [4.007, 8.014, 4.25], [4.007, 0.0, 4.25], [0.0, 4.007, 4.25], [0.0, 8.014, 4.25], [0.0, 0.0, 4.25], [3.95, 5.996, 5.639], [4.017, 10.021, 5.663], [4.072, 2.003, 5.711], [-0.033, 5.998, 5.669], [-0.024, 10.022, 5.655], [0.003, 2.012, 5.698], [1.994, 10.018, 7.016], [5.942, 5.926, 7.023], [2.033, 2.091, 7.056], [1.97, 6.006, 7.07], [6.008, 10.022, 7.094], [6.062, 1.954, 7.199], [5.849, 7.943, 8.374], [2.023, 0.028, 8.401], [1.863, 8.027, 8.454], [2.097, 4.056, 8.556], [6.047, 4.02, 8.578], [6.154, 11.937, 8.643], [7.833, 7.788, 9.803], [4.012, 0.018, 9.808], [3.886, 8.067, 9.851], [0.083, 4.116, 9.928], [4.074, 4.094, 10.054], [0.321, 11.53, 10.502], [3.04, 10.054, 11.261], [0.102, 2.088, 11.296], [4.089, 1.931, 11.368], [6.946, 9.448, 11.366], [4.111, 6.217, 11.447], [0.183, 6.039, 11.493], [6.236, 7.378, 13.028], [4.522, 10.704, 13.117], [2.128, 7.517, 13.052], [6.206, 1.433, 13.233], [2.022, 1.5, 13.279], [0.1, 11.27, 13.377], [0.122, 8.763, 14.705], [4.152, 8.789, 14.752], [0.106, 2.863, 14.875], [4.123, 2.765, 14.823], [4.077, 0.439, 14.986], [4.134, 6.471, 14.914], [0.128, 6.454, 15.04], [0.126, 0.598, 15.223], [2.136, 4.656, 15.432], [2.064, 10.669, 15.42], [6.113, 4.651, 15.454], [6.175, 10.687, 15.446], [6.152, 7.648, 16.798], [6.105, 1.63, 16.916], [2.098, 7.642, 16.809], [2.124, 1.637, 16.96], [0.123, 9.568, 17.056], [0.116, 3.569, 17.127], [4.125, 9.543, 17.039], [4.122, 3.558, 17.091], [0.116, 11.831, 17.548], [0.115, 5.826, 17.465], [4.117, 11.808, 17.398], [4.128, 5.847, 17.373], [6.079, 10.394, 18.963], [6.075, 4.414, 18.971], [2.167, 10.396, 18.964], [2.167, 4.421, 18.976], [0.116, 8.109, 18.906], [0.105, 2.096, 18.952], [4.124, 8.069, 18.918], [4.123, 2.107, 18.987], [0.116, 11.816, 20.286], [0.112, 5.815, 20.272], [4.122, 11.747, 20.59], [4.125, 5.741, 20.61], [0.119, 9.576, 20.836], [0.109, 3.572, 20.85], [4.128, 9.432, 20.975], [4.118, 3.42, 21.012], [6.181, 1.596, 20.935], [6.187, 7.611, 20.916], [2.056, 1.595, 20.93], [2.06, 7.608, 20.911], [6.018, 10.641, 22.651], [6.034, 4.645, 22.622], [2.228, 10.635, 22.638], [2.207, 4.645, 22.631], [0.111, 0.466, 22.689], [0.114, 6.505, 22.693], [4.108, 0.93, 22.766], [4.121, 6.975, 22.748], [0.115, 2.799, 23.082], [0.115, 8.826, 23.073], [4.121, 3.184, 24.176], [4.126, 9.203, 24.236], [6.224, 1.413, 24.702], [6.24, 7.452, 24.727], [2.008, 1.408, 24.715], [2.006, 7.45, 24.725], [0.139, 11.056, 24.634], [0.097, 5.04, 24.589], [4.104, 11.498, 24.648], [4.13, 5.504, 24.582]]}}], "notes_on_the_results": {"notes": ["in cell 1 the two interfaces together are rich in the semiconductor's anions, as the search could choose among a face's endings and add atoms; a real contact with fewer to draw on could have another barrier", "in its cell the two crystals have mixed, so the interface isn't abrupt: the barrier there is that of the mixed layer found, and not of the contact's own crystal and face, and the interface energy includes the heat of that reaction, as far as this thin cell and short search let it go", "the search could add or remove atoms at the chemical potentials given, as if from a reservoir, and the interface energy includes what that gained; had the two crystals been their only source, with pure elements left over, the same cells would give 0.69 J/m², or less if those elements reacted in turn", "the calculated gap is 0.2 to 0.4 eV narrower than the measured one"]}, "run_times": ["structure search with the learned potential PET-MAD (190 atoms): 1,105 s on 16 vCPUs (AMD EPYC).", "r²SCAN relaxation in our DFT code (190 atoms): 2,736 s on 16 vCPUs (AMD EPYC).", "r²SCAN single point in our DFT code (190 atoms): 265 s on 60 vCPUs (AMD EPYC)."]}